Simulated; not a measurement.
{"what": "The passage of one Ne atom from the gas through monolayer h-BN with a four-atom hole (one N and its three neighbours) whose 6 rim atoms each carry one H.", "series": ["Gases through monolayer h-BN with a four-atom hole (one N and its three neighbours) whose 6 rim atoms each carry one H (the gas changes)", "Ne through openings in monolayer h-BN (the opening changes)"], "method": "Plane-wave PAW DFT in VASP 6.6.1, with Gaussian smearing of 0.01 eV, and a correction of the energy for the cell's dipole. Structures, and every value that names no other method, are from r²SCAN+rVV10 on Γ alone, at its own lattice constant. Structures, paths and vibrations are on quicker settings (450 eV, coarser grids and softer datasets), and the values under energies are single points at 500 eV. At each minimum and top the next lower total moment was tried too. So was the next higher, if the free guest and the empty sheet have that much, if moments were opposed, or if the gap for turning a spin was under 1.2 eV. Where a low-lying state had two or more unpaired electrons on separate atoms, one start with those opposed was tried as well. The values of HSE06+D3(BJ), rev-vdW-DF2, RPBE+D3(0) are single points at those structures, from r²SCAN+rVV10's lowest spin state and any of another total within 0.4 eV, and not their own minima or saddles. D3 is added by the library dftd3, with no three-body term. The periodic cell is neutral, with one guest, and the sheet free-standing, with no substrate or field. Spin is collinear, with no spin–orbit coupling. Energies are static, with no zero-point or thermal terms, except where they say so.", "search": "The learned potential PET-MAD-S 1.6 proposed the structures. It relaxed the gas from 36 random places and turns within the sheet, each at a fixed height and within 2.7 Å of the defect's middle, and from ten above it. From 1 of the lowest of those in which the gas and the sheet stayed whole, it pulled the gas out to both sides, which gave 1 whole way through. r²SCAN+rVV10 followed the lowest from end to end, by our own optimiser: each image was relaxed across the path, with a spring to its proposed place, and the saddles of any highest humps were then converged with no spring. A saddle's order was tested only in the gas's own vibrations. Minima were relaxed in r²SCAN+rVV10 with every atom free and the cell fixed. No way was tried on which the gas comes out in pieces or changes atoms with the sheet, and reactions weren't searched for, so a lower route or minimum may exist.", "lab_check": "This kind missed four of its five marks against measurements, in r²SCAN+rVV10, one of them only for want of two rates. The barriers out of bilayer silica's cage for Ar, Kr and Xe are 1% under, 11% over and 22% over those that we infer from release temperatures on Ru (Zhong et al., Adv. Funct. Mater. 29, 1806583), so their rise from Ar to Xe is 57% too steep. Ten wells on graphene are 19% deeper in all than values scaled from graphite's, and neon's twice as deep. Three wells' heights are within 4%. Of twelve measured limits on rates through perfect sheets, ten are met, and for two we have no rate. We found no measured barrier for a known vacancy, boundary or hole, so those are unchecked.", "known_errors": "The search can miss a lower path or minimum. Eight random cases were searched again, harder and from another seed: seven gave the same within 2 meV, and one a top 16% higher. In cells 1.8 times as large, three cases on graphene and h-BN had tops and wells within 7%. The other functionals are at the main one's lattice constant, so part of their spread is strain. In graphene and h-BN, RPBE gains about 0.8 eV for each Å by which the sheet's bonds lengthen in all, which can be most of a low barrier, and rev-vdW-DF2 a third of that. On the chalcogenides that turns the relaxations' noise into up to 0.01 eV, or all of helium's well. ", "definitions": "Energies count from the free, relaxed gas and the empty sheet, unless they say otherwise. The path runs from above the sheet to below it. A height is that of the gas's centre of mass over the sheet's middle plane, as that lies about the opening. A well is a minimum in which the gas is whole, and none of its atoms lies within 1.2 times their covalent radii's sum of one of the sheet's. A minimum that fails that test counts as bonded, but for a noble gas's. The energy that is simply called the well's is that of the lowest before the path's first hump, or where the faces are alike, of any deeper one after its last, whose mirror image would come first. One within the opening is any between the first and last humps, and can lie outside the sheet. The contacts are the shortest, and the tightest for the atoms' covalent radii, and needn't be whole shells. An element's widening is the mean move, away from the gas and within the sheet's plane, of its atom that is nearest to the gas and any up to 0.3 Å further.", "empty_sheet": {"cell": "B33N35H6", "lattice_constant_A": 2.498, "faces_are_alike": true, "widest_straight_channel_radius_to_the_nuclei_A": 1.78, "buckling_A": 1.87, "cell_moment_muB": 0, "gap_between_the_cells_levels_at_Γ_eV": {"r²SCAN+rVV10": 4.97, "HSE06+D3(BJ)": 5.49}, "about": "It was relaxed from the lowest form that an earlier search, in our DFT code, had found from starts near the plain cut. One whose atoms have hopped to other sites could be lower.", "largest_move_as_the_opening_relaxed_A": 1.53}, "free_gas": {"moment_muB": 0}, "energies": {"top_over_the_free_gas_eV": {"r²SCAN+rVV10": 0.42, "HSE06+D3(BJ)": 0.57, "rev-vdW-DF2": 0.57, "RPBE+D3(0)": 0.59}, "well_over_the_free_gas_eV": {"r²SCAN+rVV10": -0.075, "HSE06+D3(BJ)": -0.04, "rev-vdW-DF2": -0.04, "RPBE+D3(0)": -0.046}, "top_over_the_well_eV": {"r²SCAN+rVV10": 0.49, "HSE06+D3(BJ)": 0.61, "rev-vdW-DF2": 0.61, "RPBE+D3(0)": 0.64}}, "agreement": {"top_over_the_free_gas": "The 4 functionals span 0.17 eV (40% of r²SCAN+rVV10's value), and agree on the sign.", "well_over_the_free_gas": "The 4 functionals span 0.035 eV (47% of r²SCAN+rVV10's value), and agree on the sign."}, "the_gas's_vibrations_per_cm": {"about": "Harmonic, with the sheet held still, and negative where imaginary. Those under about 100 are within the noise.", "at_the_top": [215, 280], "along_the_path": -78}, "what_zero_point_energy_would_add_to_the_top_eV": 0.031, "rates": {"about": "Passages a second through one opening, from the gas at 1 bar, by harmonic transition-state theory with no tunnelling: the prefactor times exp(−top/kT). The prefactor has the ideal gas's free energy, and its vibrations and zero-point energy, free and at the top, with the sheet held still and soft or imaginary modes taken as at least 50 cm⁻¹. It counts one saddle, however many alike there are, and assumes that the opening is empty, so it's rough, by a factor of ten or more. A method whose rate would exceed that at which the gas arrives at the channel is left out.", "at_25_C": {"the_gas's_entropy_J_per_mol_K": 146, "log10_of_arrivals_per_s": 8.5, "log10_of_the_prefactor_per_s": 6.0, "log10_of_the_rate_per_s": {"r²SCAN+rVV10": -1.1, "HSE06+D3(BJ)": -3.6, "rev-vdW-DF2": -3.6, "RPBE+D3(0)": -3.9}, "spread_in_decades": 2.9}, "at_400_C": {"the_gas's_entropy_J_per_mol_K": 163, "log10_of_arrivals_per_s": 8.4, "log10_of_the_prefactor_per_s": 6.3, "log10_of_the_rate_per_s": {"r²SCAN+rVV10": 3.1, "HSE06+D3(BJ)": 2.0, "rev-vdW-DF2": 2.0, "RPBE+D3(0)": 1.8}, "spread_in_decades": 1.3}}, "well_before_the_top": {"height_A": 2.11, "from_the_axis_A": 1.03, "closest_contacts_A": ["Ne to H 2.45", "Ne to H 2.48"], "bader_charge_e": -0.01, "largest_move_of_a_sheet_atom_A": 0.03, "cell_moment_muB": 0, "gap_between_the_cells_levels_at_Γ_eV": {"r²SCAN+rVV10": 5.02, "HSE06+D3(BJ)": 5.53}}, "top_of_the_path": {"height_A": -0.02, "from_the_axis_A": 0.13, "closest_contacts_A": ["Ne to H 1.92", "Ne to H 1.92", "Ne to H 2.06", "Ne to H 2.07", "Ne to N 2.64", "Ne to N 2.64"], "bader_charge_e": -0.03, "widening_A": {"H": 0.07, "N": 0.03}, "largest_move_of_a_sheet_atom_A": 0.19, "cell_moment_muB": 0, "gap_between_the_cells_levels_at_Γ_eV": {"r²SCAN+rVV10": 5.08, "HSE06+D3(BJ)": 5.55}, "energy_of_deforming_the_sheet_alone_eV": 0.08}, "path": {"about": "In r²SCAN+rVV10 on the quicker settings, with the smearing's entropy. Here energies count from the first image, in which the gas is already near the sheet, at about -0.01 eV from the free gas. The images include the saddles that were climbed. The others are only roughly relaxed, on springs, and can lie a few per cent over those. Of two humps that mirror each other only one was climbed.", "images_height_A": [4.32, 3.79, 3.26, 2.74, 2.24, 1.94, 1.77, 1.32, 0.79, 0.29, -0.02, -0.71, -1.18, -1.74, -2.04, -2.23, -2.73, -3.26, -3.79, -4.32], "images_eV": [0.0, -0.01, -0.02, -0.04, -0.05, -0.06, -0.04, 0.06, 0.25, 0.4, 0.43, 0.27, 0.09, -0.04, -0.06, -0.06, -0.04, -0.02, 0.0, 0.0], "saddles": [{"height_A": -0.02, "eV": 0.43}]}, "structures": {"about": "Cartesian positions in Å, from r²SCAN+rVV10, of the guest and then of 24 of the sheet's atoms about its way.", "cell": [[14.99, 0.0, 0.0], [-7.495, 12.982, 0.0], [0.0, 0.0, 14.0]], "empty": ["B -2.49 2.89 -0.25", "N -1.26 2.26 -0.65", "B 1.25 -3.62 0.21", "N 1.31 -2.20 0.04", "N 2.56 -0.04 -0.02", "B 0.00 2.96 -0.66", "N 1.26 2.32 -0.93", "N 0.00 4.36 -0.33", "B 2.53 -1.46 0.01", "B 3.76 0.72 -0.21", "B 2.51 2.92 -0.55", "N -3.77 -2.18 0.33", "B -3.75 0.71 0.25", "N -2.59 -0.04 0.66", "N -3.71 2.14 0.00", "B -1.27 -3.64 0.55", "B -2.56 -1.48 0.67", "N -1.39 -2.25 0.94", "H -0.58 -1.80 1.33", "H -1.76 0.47 0.91", "H -1.29 1.28 -0.89", "H 1.27 1.39 -1.31", "H 1.70 0.47 0.15", "H 0.45 -1.71 -0.14"], "well_before_the_top": ["Ne 0.31 0.98 2.10", "B -2.49 2.89 -0.25", "N -1.26 2.26 -0.66", "B 1.25 -3.62 0.20", "N 1.31 -2.20 0.01", "N 2.56 -0.04 -0.05", "B 0.00 2.96 -0.66", "N 1.26 2.33 -0.93", "N 0.00 4.36 -0.32", "B 2.53 -1.46 -0.01", "B 3.76 0.72 -0.22", "B 2.51 2.92 -0.54", "N -3.77 -2.18 0.33", "B -3.75 0.71 0.25", "N -2.59 -0.04 0.64", "N -3.72 2.14 -0.01", "B -1.27 -3.64 0.55", "B -2.56 -1.47 0.66", "N -1.38 -2.25 0.92", "H -0.57 -1.79 1.30", "H -1.75 0.47 0.88", "H -1.29 1.29 -0.91", "H 1.27 1.40 -1.33", "H 1.70 0.46 0.12", "H 0.45 -1.71 -0.16"], "top_of_the_path": ["Ne -0.12 0.06 -0.03", "B -2.50 2.90 -0.27", "N -1.29 2.30 -0.76", "B 1.27 -3.63 0.25", "N 1.33 -2.22 0.05", "N 2.58 -0.04 -0.09", "B -0.02 2.97 -0.73", "N 1.25 2.34 -0.99", "N 0.00 4.36 -0.33", "B 2.54 -1.47 -0.01", "B 3.78 0.72 -0.27", "B 2.51 2.92 -0.59", "N -3.77 -2.18 0.34", "B -3.76 0.72 0.27", "N -2.63 -0.03 0.75", "N -3.72 2.15 0.00", "B -1.27 -3.64 0.58", "B -2.58 -1.47 0.72", "N -1.40 -2.25 0.98", "H -0.59 -1.80 1.37", "H -1.83 0.50 1.04", "H -1.35 1.35 -1.06", "H 1.27 1.42 -1.40", "H 1.76 0.49 0.09", "H 0.45 -1.77 -0.14"]}, "run_times": ["r²SCAN+rVV10 relaxations of the perfect sheet's unit in VASP, at eight lattice constants (2 atoms): 412 s on 8 vCPUs (AMD EPYC).", "r²SCAN+rVV10 relaxation in VASP, with any trials of other spin states, 5 runs (74 to 75 atoms): 280 to 737 s each on 16 vCPUs (AMD EPYC, Intel Xeon).", "a search for resting places and paths, by the learned potential PET-MAD-S 1.6 (75 atoms): 248 s on 8 vCPUs (AMD EPYC).", "r²SCAN+rVV10 relaxation of one image across its path, in VASP, 20 runs (75 atoms): 127 to 364 s each on 16 vCPUs (AMD EPYC, Intel Xeon).", "r²SCAN+rVV10 search for a saddle in VASP, with the guest's vibrations and any trials of other spin states there (75 atoms): 646 s on 16 vCPUs (AMD EPYC).", "single points in VASP, with any trials of other spin states, by r²SCAN+rVV10, rev-vdW-DF2, RPBE+D3(0), 3 runs (74 to 75 atoms): 448 to 583 s each on 16 vCPUs (AMD EPYC, Intel Xeon).", "single points in VASP, with any trials of other spin states, by r²SCAN+rVV10, HSE06+D3(BJ), 3 runs (74 to 75 atoms): 251 to 343 s each on 32 vCPUs (AMD EPYC, Intel Xeon).", "single points in VASP, with any trials of other spin states, by r²SCAN+rVV10 (74 atoms): 228 s on 16 vCPUs (AMD EPYC).", "single points in VASP, with any trials of other spin states, by r²SCAN+rVV10, rev-vdW-DF2, RPBE+D3(0) (1 atoms): 207 s on 8 vCPUs (AMD EPYC).", "single points in VASP, with any trials of other spin states, by r²SCAN+rVV10, HSE06+D3(BJ) (1 atoms): 106 s on 8 vCPUs (Intel Xeon).", "single points in VASP, with any trials of other spin states, by r²SCAN+rVV10 (1 atoms): 58 s on 8 vCPUs (AMD EPYC)."]}